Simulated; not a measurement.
{"formula": "AgAu6Zn5", "space_group": "Cmmm", "property": "orbital make-up of the electronic states", "method": {"name": "r²SCAN, with Löwdin's projections of the states", "program": "our DFT code", "known_error": "In our tests on 61 crystals, our DFT code and VASP agreed within 0.05 eV on a centre and 1 point on a share nine times in ten, but another choice of orbitals often changes a share by 10 to 60% of itself, and typically moves a centre by 0.1 eV, or by 0.3 for an early metal's d and 0.7 for a metal's p."}, "notes": ["Our DFT code projects the states on free atoms' orbitals, made orthogonal by Löwdin's method, and our own script averages over energy, so counts and shares are approximate.", "A shell's centre is the mean energy of the middle 80% of its filled states, over all its element's atoms, and its marks are the means around their 10% and 90% points. Its count includes its share of the bonds, so a formally empty shell has one too.", "In our tests against measurement (in arXiv:1505.05245 and arXiv:2007.11150), r²SCAN put the d states of Zn and Cd 1.6 to 3.2 eV too high.", "Energies are from the Fermi level, and states are counted down to −12 eV, or −17 for Zn 3d. A shell may have gaps between its marks, so its centre is a mean and needn't be a level. Weight in a distant band can pull a mark far out, and the centre too.", "Densities of states are of both spins, and are converged to about 5%, except beside narrow peaks and in dips. Those at the Fermi level are averaged over about 0.1 eV, so beside a steep edge they take in its tail.", "These states are calculated without spin–orbit coupling, which would split Au 5d."], "caution": "Some of these results are doubtful; see the notes after them.", "structure": {"cell": {"a": 4.439, "b": 13.466, "c": 6.407}, "sites": [["Ag", "2a", 0, 0, 0], ["Au", "4l", 0, 0.5, 0.2694], ["Au", "8n", 0, 0.1752, 0.2498], ["Zn", "2d", 0, 0, 0.5], ["Zn", "4i", 0, 0.3435, 0], ["Zn", "4j", 0, 0.3339, 0.5]], "relaxed_in": "r²SCAN", "starting_structure": "a calculated one from the Alexandria database"}, "values": {"filled_shells": {"Ag 4d": {"electrons_per_atom": 9.9, "centre_eV": -4.89, "lower_mark_eV": -6.5, "upper_mark_eV": -3.4}, "Au 5d": {"electrons_per_atom": 9.8, "centre_eV": -4.97, "lower_mark_eV": -7.0, "upper_mark_eV": -3.5}, "Zn 3d": {"electrons_per_atom": 10.0, "centre_eV": -7.83, "lower_mark_eV": -8.2, "upper_mark_eV": -6.7}}, "states_at_the_fermi_level_per_eV_per_atom": 0.23, "mean_states_per_eV_per_atom_in_ranges_from_the_fermi_level": {"−1.5 to 0 eV": 0.27, "−0.3 to 0 eV": 0.25, "0 to 0.3 eV": 0.22, "0 to 1.5 eV": 0.22}, "shares_at_the_fermi_level_percent": {"Au 5d": 12, "Ag 4d": 2, "Zn 3d": 1, "the rest": 86}, "states_at_the_fermi_level_per_eV_per_atom_of_its_element": {"Ag 4d": 0.042, "Au 5d": 0.054, "Zn 3d": 0.005}}, "ground_state": {"method": "r²SCAN", "program": "our DFT code", "energy_above_hull_meV_per_atom": 13, "magnetic_order": "none"}, "notes_on_the_results": {"notes": ["Within 1.5 eV of the Fermi level the density of states, per eV and atom and averaged over about 0.1 eV, is highest (0.29) at the lower end of that range. Within 1.5 eV of the Fermi level it is lowest (0.19) at +1.15 eV.", "The rest of the states lies in shells that aren't named, such as most elements' outer s, or in no orbital, as between the atoms. At the Fermi level it is so large that the named shells are a poor description. Most metals' empty p shells aren't projected on, so their neighbours' counts and shares take in part of that weight.", "The remaining notes are on the crystal's structure and ground state.", "The crystal's relaxation began in space group C2/m with 12 atoms in the primitive cell, and ended within 0.03 Å of the higher symmetry of space group Cmmm."]}, "run_times": {"this_property": ["Our DFT code, r²SCAN single point with density of states (12 atoms, 486 k-points, 2,560-point k-mesh for the density of states): 59 s on 16 vCPUs (AMD EPYC)."]}}